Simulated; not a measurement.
{"formula": "SrIrAl2", "space_group": "Cmcm", "property": "electric field gradients and quadrupole couplings", "method": {"name": "r²SCAN", "program": "dft", "known_error": "These runs use's own PAW data, which differ from the ground state's."}, "notes": ["The gradients are for atoms at rest. Vzz is the tensor's principal value of largest size. A coupling is the size of eQVzz/h, for the isotope's tabulated quadrupole moment Q (Stone, IAEA, INDC(NDS)-0833, 2021).", "Spin–orbit coupling is left out, which can move the gradients at and beside Ir. In our tests it moved some heavy elements' by next to nothing, and Bi's in Bi₂Se₃ by over half."], "caution": "Some of these results are doubtful; see the notes after them.", "values": {"sites": {"Sr": {"Vzz_1e21_V_per_m2": -9.64, "asymmetry": 0.6, "isotope": "87Sr", "quadrupole_coupling_size_MHz": 71.1, "highest_NQR_line_MHz": 11.5}, "Ir": {"Vzz_1e21_V_per_m2": 20.4, "asymmetry": 0.07, "Vzz_axis": "along b", "isotope": "191Ir", "quadrupole_coupling_size_MHz": 403, "highest_NQR_line_MHz": 202}, "Al": {"Vzz_1e21_V_per_m2": 4.14, "asymmetry": 0.01, "isotope": "27Al", "quadrupole_coupling_size_MHz": 14.7, "highest_NQR_line_MHz": 4.41}}}, "structure": {"cell": {"a": 4.23, "b": 11.535, "c": 7.287}, "sites": [["Sr", "4c", 0, 0.0491, 0.25], ["Ir", "4c", 0, 0.7816, 0.25], ["Al", "8f", 0, 0.3134, 0.0631]], "relaxed_in": "r²SCAN", "starting_structure": "a calculated one from the Alexandria database"}, "ground_state": {"method": "r²SCAN", "program": "dft", "energy_above_hull_meV_per_atom": 0, "magnetic_order": "none"}, "notes_on_the_results": {"notes": ["By Löwdin's projections in the DFT code, Ir's d orbitals hold 8.26 electrons, and dxy + dx²−y² − (dxz + dyz)/2 − dz² is −0.09, with z along the axis of Vzz. These counts move charge from anions to cations, so they compare only between sites with like neighbours, and to about 0.03 electron. A positive imbalance makes Vzz more positive, but uneven p orbitals, which aren't counted, often outweigh it.", "The gradient at Ir is less sure than the known error says.", "At Sr and Al, a coarser mesh of k-points may change the gradient by up to a quarter, or by 0.04 × 10²¹ V/m² where it is small."]}, "run_times": {"this_property": ["r²SCAN single point with electric field gradients (8 atoms, 2,240 k-points): 2.2 min on 4 vCPUs (Intel Xeon).", "r²SCAN single point with electric field gradients on a coarser k-mesh as a check (8 atoms, 1,120 k-points): 57 s on 4 vCPUs (Intel Xeon).", "r²SCAN single point (8 atoms, 540 k-points): 20 s on 4 vCPUs (AMD EPYC).", "Together these used 14 vCPU-minutes."]}}